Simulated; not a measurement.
{"formula": "Sr8ON4", "space_group": "F-43m", "property": "band gap", "method": {"name": "HSE06, without phonons or spin–orbit coupling, but for the values that name the coupling", "program": "dft", "known_error": "In our tests on 27 semiconductors to which it gave under 1 eV, HSE06 missed the measured gap by 0.2 eV on average."}, "values": {"band_gap_eV": 0.85, "gap_type": "indirect", "valence_top_at": "L", "conduction_bottom_at": "X", "least_direct_gap_eV": 1.03, "least_direct_gap_at": "L", "band_gap_with_spin_orbit_eV": 0.85}, "structure": {"cell": {"a": 10.899}, "sites": [["Sr", "16e", 0.1337, 0.1337, 0.1337], ["Sr", "16e", 0.6107, 0.6107, 0.6107], ["O", "4a", 0, 0, 0], ["N", "16e", 0.377, 0.377, 0.377]], "relaxed_in": "r²SCAN+rVV10", "starting_structure": "a calculated one from the Alexandria database"}, "ground_state": {"method": "r²SCAN+rVV10", "program": "dft", "energy_above_hull_meV_per_atom": 62, "band_gap_eV": 0.54, "magnetic_order": "none"}, "notes_on_the_results": {"notes": ["Spin–orbit coupling doesn't change the gap in r²SCAN on this structure, and so is taken not to change HSE06's."]}, "run_times": {"this_property": ["HSE06 single point with band energies (13 atoms, 4×4×4 k-mesh, bands at 1 k-point): 21 s on 16 vCPUs (AMD EPYC).", "r²SCAN single point, 2 runs (13 atoms): 8 s (3×3×3 k-mesh) and 11 s (5×5×5 k-mesh) on 4 vCPUs (AMD EPYC).", "r²SCAN single point with band energies, 2 runs (13 atoms, 4×4×4 k-mesh): 25 s (bands at 34 k-points) and 25 s (bands at 25 k-points) on 4 vCPUs (AMD EPYC).", "r²SCAN+SOC single point with band energies (13 atoms, 4×4×4 k-mesh, with a search for the band edges over many further k-points): 26 s on 16 vCPUs (AMD EPYC).", "Together these used 17 vCPU-minutes.", "Of these, the runs added for a study of the band edges with spin–orbit coupling (methods run: r²SCAN, r²SCAN+SOC) used 12 vCPU-minutes.", "A calculation may also rest on runs that weren't added for it."]}}